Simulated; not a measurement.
{"formula": "Ba3SnS5", "space_group": "I4/mcm", "property": "refractive index and optical absorption", "method": {"name": "r²SCAN+rVV10 by independent particles, moved to HSE06's gap, without excitons, local fields, phonons or spin–orbit coupling", "program": "dft", "known_error": "In our tests on 54 crystals with direct gaps over 1.2 eV, it missed the refractive index measured below the gap by 3% on average, while Abbe numbers were about a quarter too high, and absorption near the edge was often only half the measured."}, "notes": ["The onsets share the error of HSE06's gap. In our tests on 150 semiconductors to which it gave 1 to 4 eV, HSE06 missed the measured gap by 0.3 eV on average, and was up to about 1 eV too narrow in ionic ones.", "Coordinates of k are in the reciprocal axes of the conventional cell.", "The remaining notes are on the crystal's structure and ground state.", "The gap in r²SCAN+rVV10 is typically 20 to 30% too narrow, by our tests."], "values": {"refractive_index_at_long_wavelengths": 2.27, "electronic_permittivity": 5.17, "refractive_index_at_589_nm": 2.39, "refractive_index_at_589_nm_by_polarisation": {"across c": 2.38, "along c": 2.42}, "birefringence_at_long_wavelengths": 0.031, "birefringence_at_589_nm": 0.037, "abbe_number": null, "onset_of_direct_absorption_at_1_per_μm_eV": 3.08, "onset_above_band_gap_eV": 0.39, "onset_of_direct_absorption_at_10_per_μm_eV": 3.35, "direct_absorption_at_589_nm_per_μm": 0, "efficiency_of_an_ideal_solar_cell_0.5_μm_thick_by_direct_absorption_percent": 3.5}, "structure": {"cell": {"a": 8.392, "c": 14.447}, "sites": [["Ba", "4a", 0, 0, 0.25], ["Ba", "8h", 0.1612, 0.6612, 0], ["Sn", "4b", 0, 0.5, 0.25], ["S", "4c", 0, 0, 0], ["S", "16l", 0.1548, 0.6548, 0.3527]], "relaxed_in": "r²SCAN+rVV10", "starting_structure": "a calculated one from the Materials Project"}, "ground_state": {"method": "r²SCAN+rVV10", "program": "dft", "energy_above_hull_meV_per_atom": 22, "magnetic_order": "none"}, "notes_on_the_results": {"notes": ["Every transition is moved up by 0.59 eV, which makes the least direct gap 2.68 eV, as in HSE06. That is also its band gap.", "The transition across r²SCAN+rVV10's least direct gap, at the zone-boundary point k = (0, 0, 1), is forbidden or nearly so: its Kane energy 2|p|²/m is under 0.01 eV. The first transition at that point whose mean Kane energy is 1 eV or more lies 1.69 eV higher.", "Direct absorption that is under 1 per μm, but can still matter in a thick piece, begins at the least direct gap of 2.68 eV.", "Some polarisation reaches 1 per μm at 3.06 eV, and at 3.18 eV all of them do, a spread of 0.12 eV. By axis, it is first reached at 3.06 eV across c and 3.18 eV along c.", "Up to 10 eV, the mean ε₂, smoothed, has peaks of 1.8 at 3.4 eV and 10 at 6.8 eV.", "The mean index rises by 0.1043 from 656 to 486 nm, for an Abbe number of 13.4, which doesn't count, since the crystal absorbs at or near those wavelengths.", "Sunlight (AM1.5G) offers 4.2 mA/cm² above the band gap of 2.68 eV, of which a film 500 nm thick on a mirror, with no reflection at its front, absorbs 1.6. With only the radiative loss of a perfect absorber with that gap, a film's efficiency would be 3.5%."]}, "run_times": {"this_property": ["HSE06 single point with band energies (18 atoms, 16 k-points, bands at 4 k-points): 63 s on 16 vCPUs (AMD EPYC).", "r²SCAN+rVV10 single point with independent-particle optics, 2 runs (18 atoms, 32 k-points): 42 s (1 k-point for the optics, 64 empty bands) and 18 min (121 empty bands) on 4 vCPUs (AMD EPYC).", "Together these used 90 vCPU-minutes."]}}